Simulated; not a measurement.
{"formula": "ZrCoBi", "space_group": "F-43m", "property": "refractive index and optical absorption", "method": {"name": "r²SCAN by independent particles, moved to HSE06's gap, without excitons, local fields, phonons or spin–orbit coupling", "program": "dft", "known_error": "In our tests on 54 crystals with direct gaps over 1.2 eV, it missed the refractive index measured below the gap by 3% on average, while Abbe numbers were about a quarter too high, and absorption near the edge was often only half the measured."}, "notes": ["If p, d or f levels of Bi form a band edge, spin–orbit coupling mixes them, which can brighten a weak or forbidden transition, though not one that parity forbids.", "The onsets share the error of HSE06's gap. In our tests on eight compounds of Cr, Fe, Co or Ni without moments, HSE06's gap was always wider than the measured one, by 0.5 to 2.3 eV, about as much as it lay above plain r²SCAN's."], "caution": "Some of these results are doubtful; see the notes after them.", "values": {"refractive_index_at_long_wavelengths": 4.12, "electronic_permittivity": 17.0, "refractive_index_at_589_nm": 5.52, "abbe_number": null, "onset_of_direct_absorption_at_1_per_μm_eV": 2.27, "onset_above_band_gap_eV": 0.96, "onset_of_direct_absorption_at_10_per_μm_eV": 2.32, "direct_absorption_at_589_nm_per_μm": 0, "efficiency_of_an_ideal_solar_cell_0.5_μm_thick_by_direct_absorption_percent": 8.4}, "structure": {"cell": {"a": 6.184}, "sites": [["Zr", "4a", 0, 0, 0], ["Co", "4c", 0.25, 0.25, 0.25], ["Bi", "4b", 0.5, 0.5, 0.5]], "relaxed_in": "r²SCAN", "starting_structure": "a calculated one from the Materials Project"}, "ground_state": {"method": "r²SCAN", "program": "dft", "energy_above_hull_meV_per_atom": 0, "magnetic_order": "none"}, "notes_on_the_results": {"notes": ["Every transition is moved up by 0.39 eV, which makes the least direct gap 2.27 eV, as in HSE06. The band gap in HSE06 is 1.31 eV, and without phonons nothing is absorbed between the two.", "The transition across r²SCAN's least direct gap, at X, is forbidden or nearly so: its Kane energy 2|p|²/m is under 0.01 eV. The first transition at that point whose mean Kane energy is 1 eV or more lies 1.33 eV higher. But absorption is strong just above that gap, so the transition across the least direct gap doesn't describe the edge.", "Up to 9 eV, the mean ε₂, smoothed, has peaks of 35 at 2.7 eV, 18 at 4.3 eV and 18 at 5.1 eV.", "The index rises by 1.3843 from 656 to 486 nm, for an Abbe number of 3.3, which doesn't count, since the crystal absorbs at or near those wavelengths.", "Sunlight (AM1.5G) offers 35.5 mA/cm² above the band gap of 1.31 eV, of which a film 500 nm thick on a mirror, with no reflection at its front, absorbs 9.3. With only the radiative loss of a perfect absorber with that gap, a film's efficiency would be 8.4%. That counts only direct absorption. With so indirect a gap a real film also absorbs with a phonon's help, as silicon does, and could be far more efficient.", "Spin–orbit coupling, which is left out, narrows the least direct gap by 0.14 eV, and may move the onsets by as much.", "The remaining notes are on the crystal's structure and ground state.", "Spin–orbit coupling narrows the gap in r²SCAN little, if at all. In our tests on such compounds of Pb, Bi or Po, that gap was typically 20 to 30% narrower than HSE06's, which may itself be too wide."]}, "run_times": {"this_property": ["HSE06 single point with band energies (3 atoms, 6×6×6 k-mesh, bands at 2 k-points): 19 s on 16 vCPUs (AMD EPYC).", "r²SCAN single point with independent-particle optics, 2 runs (3 atoms, 7×7×7 k-mesh): 3 s (1 k-point for the optics, 16 empty bands) and 26 s (23 empty bands) on 4 vCPUs.", "Together these used 7.0 vCPU-minutes."]}}